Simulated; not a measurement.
{"formula": "BiAsO3", "space_group": "P2_1/c", "property": "one free layer's structure and bands, and the energy to peel it off the crystal", "method": {"name": "r²SCAN+rVV10, with HSE06 for the gap that is marked so", "program": "dft", "known_error": "In our tests its exfoliation energies lay within the wide scatter of measurements for three crystals and 35% under the one measurement for a fourth, the gaps of 11 monolayers were on average a fifth narrower than tunnelling spectra give on a substrate (which itself narrows them), and the ionisation energies of three dichalcogenides were within 0.15 eV of the usual values on a substrate, so that with the narrow gaps their affinities came out 0.4 to 0.6 eV too large, while wide-gap BN's ionisation energy was 1.5 eV too small. Those tests were all without HSE06."}, "notes": ["Energies are for each Å² that the layer has in the crystal.", "Here k is in the reciprocal vectors of the layer's cell.", "The layer's other figures leave out spin–orbit coupling.", "The layer was relaxed with about 14 Å of vacuum between its images, keeping its symmetry, and wasn't tested for distortions or unstable vibrations. Its cell is converged to about 0.3% by its stress, with any steps made between relaxations in fixed cells.", "The space group and the ground state are the bulk crystal's, as are the sizes of the errors in the later notes, though their warnings about the method hold for the layer too.", "The remaining notes are on the crystal's structure and ground state.", "Without spin–orbit coupling, a wide gap in r²SCAN+rVV10 of an oxide of Bi is typically within about 10% of the measured edge of absorption.", "With spin–orbit coupling a gap in r²SCAN+rVV10 is usually too narrow, so it needn't be nearer the real one than the gap without."], "caution": "Some of these results are doubtful; see the notes after them.", "structure": {"free_layer": {"layer_group_in_its_standard_setting": "p11a", "cell": {"a": 4.457, "b": 5.242, "gamma": 93.77}, "columns": ["element", "x", "y", "height_Å"], "atoms": [["Bi", 0.9594, 0.1714, -1.292], ["Bi", 0.4593, 0.6714, 1.292], ["As", 0.4724, 0.7169, -2.175], ["As", 0.9725, 0.2169, 2.175], ["O", 0.8642, 0.787, -2.041], ["O", 0.4067, 0.024, -1.511], ["O", 0.4168, 0.5285, -0.675], ["O", 0.9167, 0.0285, 0.675], ["O", 0.9067, 0.524, 1.511], ["O", 0.3642, 0.287, 2.041]], "relaxed_in": "r²SCAN+rVV10"}, "bulk_crystal": {"cell": {"a": 4.479, "b": 12.333, "c": 6.717, "beta": 126.4}, "sites": [["Bi", "4e", 0.195, 0.1465, 0.1725], ["As", "4e", 0.2698, 0.0793, 0.727], ["O", "4e", 0.0474, 0.5736, 0.6963], ["O", "4e", 0.0908, 0.1907, 0.5185], ["O", "4e", 0.3999, 0.6504, 0.494]], "relaxed_in": "r²SCAN+rVV10", "starting_structure": "a calculated one from the Alexandria database"}}, "values": {"exfoliation_energy_meV_per_Å2": 35.7, "exfoliation_energy_meV_per_atom": 87, "exfoliation_energy_without_relaxing_the_layer_meV_per_Å2": 47.3, "layer_band_gap_eV": 4.03, "layer_gap_is_direct": false, "layer_least_direct_gap_eV": 4.24, "layer_valence_top_at": "Γ", "layer_conduction_bottom_at": "a point near k = (0.4, 0.21)", "layer_band_gap_hse06_eV": 4.8, "layer_band_gap_with_spin_orbit_eV": 3.34, "layer_ionisation_energy_eV": 6.01, "layer_electron_affinity_eV": 1.98, "layer_magnetic_order": "none", "layer_thickness_between_outermost_nuclei_Å": 4.35, "layer_strain_when_freed_percent": {"least": -3.8, "greatest": 0.1}, "layer_spacing_in_the_crystal_Å": 6.17, "shortest_contact_between_layers_Å": 2.82}, "ground_state": {"method": "r²SCAN+rVV10", "program": "dft", "energy_above_hull_meV_per_atom": 0, "magnetic_order": "none"}, "notes_on_the_results": {"notes": ["Where the edges lie is less sure than the gap, since other valleys may come close.", "In HSE06, by the DFT code, at the same positions and without spin–orbit coupling, the layer's gap is 4.80 eV, indirect by 0.20 eV. The crystal's gap in HSE06 is 3.59 eV.", "In the DFT code's r²SCAN+rVV10, the layer's gap is 3.34 eV with spin–orbit coupling and 4.03 eV without.", "The shortest contact between the crystal's layers is Bi–O, which may be partly a chemical bond, unlike those in the van der Waals crystals of our tests.", "The longer bonds between the layers would make the crystal count as three-dimensional if all were about 0.1 Å shorter, so calling it layered says little about how firmly the layers hold."]}, "run_times": {"this_property": ["r²SCAN+rVV10 single point, 9 runs (20 atoms, 75 k-points): 8 to 11 s each on 16 vCPUs (AMD EPYC), summing to 82 s.", "r²SCAN+rVV10 single point, 3 runs (10 atoms, cell with vacuum): from 13 s (16 k-points) to 19 s (25 k-points) on 4 vCPUs (AMD EPYC), summing to 51 s.", "r²SCAN+rVV10 relaxation in a fixed cell, 7 runs (10 atoms, 25 k-points, cell with vacuum): from 9 s to 13 s (both of those: 6 steps) on 16 vCPUs (AMD EPYC), summing to 81 s.", "r²SCAN+rVV10 single point with band energies, 4 runs (10 atoms, cell with vacuum): from 12 s (24 k-points, bands at 45 k-points) to 15 s (25 k-points, bands at 45 k-points) on 16 vCPUs (AMD EPYC), summing to 55 s.", "r²SCAN+rVV10 single point with band energies, 2 runs (10 atoms, bands at 10 k-points, cell with vacuum): 21 s (25 k-points) and 22 s (24 k-points) on 4 vCPUs (AMD EPYC).", "HSE06 single point with band energies, 3 runs: from 36 s (20 atoms, 30 k-points, bands at 3 k-points) to 42 s (20 atoms, 30 k-points, bands at 1 k-point) on 16 vCPUs (AMD EPYC), summing to 1.9 min.", "r²SCAN+rVV10+SOC single point with band energies, 2 runs (10 atoms, 16 k-points, cell with vacuum): 21 s (bands at 16 k-points) and 23 s (with a search for the band edges over many further k-points) on 16 vCPUs (AMD EPYC).", "Together these used 1.8 vCPU-hours."]}}